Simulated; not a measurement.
{"step": "CH3CHCH2* + O* → CH2CHCH2* + OH*", "face": "Cu(111)", "about": "Part of a network of reactions for the thermal atomic layer deposition of Cu on itself. The slab was cut from the crystal at rev-vdW-DF2's lattice (a = 3.608 Å), and is 6.2 Å thick, with its lowest 50% of atoms held. In rev-vdW-DF2's tests of this slab with Cl, CO and an adatom, a finer k-mesh than the energies' moved an energy of adsorption by up to 0.02 eV (1.4%), a wider cell (where the site was the same) by 0.03 eV (2.2%), and more held layers by 0.04 eV (3.0%), where the percentages are of those energies' mean size.", "method": "Plane-wave PAW DFT in our DFT code. rev-vdW-DF2 made the structures and vibrations, from starts that learned potentials proposed, and r²SCAN+rVV10, optB88-vdW and RPBE are single points on those structures. optB88-vdW is close kin to rev-vdW-DF2, so their agreement shows little, and RPBE has no dispersion, so it binds large fragments too weakly. A star marks what is adsorbed. Each fragment is alone in its cell on a clean face, where a film that grows is crowded and rough. Energies are electronic, with no zero-point energy unless they say so. The slab is Cu64, with its lowest 32 atoms held, in a cell of 0.90 nm² by 22.5 Å, with a dipole correction. Its k-mesh is 2×2 shifted for structures and 4×4 shifted for energies, which are extrapolated from a Gaussian smearing of 0.2 eV. Each energy had a search for lower electronic states. rev-vdW-DF2's also tested for a magnet, and the other methods have spin only where it found one. Wavenumbers are with the slab held still, so by the reduced mass the stretch of a bond to one of its atoms is too low, by up to about half where that atom is much the lighter. Reactants and products are each at their lowest found, and apart, from runs that aren't among those timed here. Atoms count as bonded within 1.22 times the sum of their covalent radii plus 0.1 Å, and hollows of different stacking aren't told apart.", "search": "The learned potential PET-MAD began 18 scans and 40 guesses with the bonds half made, and refined the lowest, which it also tried at 24 other places. Another learned potential climbed from 32 copies of the lowest tops. DFT tried 4 of the lowest paths, and a lower one may exist. Moves between sites and conformers are taken to be faster than the step. One calculator jumped between all these structures, which is the likely cause of any warning on its trajectory's energy.", "known_errors": ["Against 15 barriers of small molecules on Ru, Rh, Ir and NiAl, derived from measurements (three are those of functionals that match molecular beams, one of them RPBE), the mean absolute error was 0.41 eV (46% of the mean size) in rev-vdW-DF2, 0.50 (55%) in r²SCAN+rVV10, 0.35 (39%) in optB88-vdW and 0.16 (18%) in RPBE. On average rev-vdW-DF2 put the 7 from the gas 0.56 eV (77%) too low, the 5 splittings on the surface 0.29 eV (31%) too low and the 3 recombinations 0.28 eV (22%) too high. In rev-vdW-DF2, 29 differences between them of over 0.2 eV (0.87 on average) were 58% off, and 86% had the right sign. So rev-vdW-DF2 missed our pass mark (0.2 eV and 25%, with differences under 50% off and 85% right in sign). RPBE met it. Trends between faces are barely tested. No measured case had a halogen, a precursor or a large ligand, or was on Mo or a silicide.", "A random 162 steps were searched again on PET-MAD alone, about three times as hard and from another seed. In rev-vdW-DF2 its top was over 0.1 eV lower (about 14% of a typical barrier) in 24, and that much higher in 11. Only 10 of the lower ones were converged saddles that lead to the products, and those were at most 0.5 eV lower.", "As a test of the program alone, VASP made r²SCAN+rVV10 single points on the same structures for 1099 steps of smaller fragments without spin. Its barriers differed from our DFT code's by a mean 0.004 eV (0.6% of their mean size), and by at most 0.03."], "outcome": "The top is a saddle that was converged on DFT's forces, with a negative curvature along its mode. DFT relaxations from its two sides gave the structures before and after it. Those could stop at 0.05 eV/Å, so either may be a shelf and no true minimum.", "top_above_the_reactants_eV": {"rev-vdW-DF2": 0.42, "r²SCAN+rVV10": 0.49, "optB88-vdW": 0.45, "RPBE": 0.43, "range": "0.07 eV, 16% of their mean size (0.07 eV without RPBE)"}, "reaction_energy_eV": {"rev-vdW-DF2": -0.23, "r²SCAN+rVV10": -0.33, "optB88-vdW": -0.18, "RPBE": -0.03, "range": "0.30 eV, 156% of their mean size (0.15 eV without RPBE)", "signs": "too near zero to tell"}, "rates": {"about": "By transition-state theory, at kT/h over the highest in free energy of the top and the two sides, with no tunnelling, diffusion or count of equivalent paths. Where two fragments meet, a constant is per site, and is to be multiplied by both coverages. The adsorbate's atoms vibrate harmonically on a rigid slab, with imaginary modes and those under 50 cm⁻¹ raised to that, which understates the entropy of what is loosely bound.", "°C": [200, 300, 400], "forward": {"rev-vdW-DF2_zero_point_change_to_the_top_eV": -0.14, "rev-vdW-DF2_prefactor_over_the_top_at_300_°C_per_s": "1.5e+12", "log10_rate_constant_per_s": {"rev-vdW-DF2": [9.1, 9.7, 10.1], "r²SCAN+rVV10": [8.4, 9.1, 9.6], "optB88-vdW": [8.8, 9.4, 9.9], "RPBE": [9.1, 9.6, 10.0], "range": [0.7, 0.6, 0.5], "range_without_RPBE": [0.7, 0.6, 0.5]}}, "backward": {"rev-vdW-DF2_zero_point_change_to_the_top_eV": -0.1, "rev-vdW-DF2_prefactor_over_the_top_at_300_°C_per_s": "3.2e+12", "log10_rate_constant_per_s": {"rev-vdW-DF2": [6.6, 7.7, 8.4], "r²SCAN+rVV10": [4.8, 6.1, 7.0], "optB88-vdW": [6.9, 7.8, 8.5], "RPBE": [8.6, 9.3, 9.8], "range": [3.8, 3.2, 2.8], "range_without_RPBE": [2.1, 1.7, 1.5]}}}, "in_rev-vdW-DF2": {"apart": {"CH3CHCH2*": "C to 1 Cu", "O*": "O to 3 Cu", "CH2CHCH2*": "C to 1 Cu (×2)", "OH*": "O to 3 Cu"}, "along_the_path": {"before": {"eV_against_the_top_on_the_structures_mesh": -0.56, "parting_C6–H7_Å": 1.1, "forming_H7–O10_Å": 4.54, "bonded": "C to 1 Cu; O to 3 Cu"}, "top": {"eV_against_the_top_on_the_structures_mesh": 0.0, "parting_C6–H7_Å": 1.36, "forming_H7–O10_Å": 1.23, "bonded": "C to 1 Cu; O to 3 Cu"}, "after": {"eV_against_the_top_on_the_structures_mesh": -0.22, "parting_C6–H7_Å": 1.95, "forming_H7–O10_Å": 1.0, "bonded": "C to 1 Cu; O to 3 Cu"}}, "at_the_top": {"bonds_to_the_slab_Å": {"C1–Cu(s)": [2.17], "O10–Cu(s)": [1.94, 1.95, 1.96]}, "own_bonds_Å": {"C1–C4": 1.41, "C4–C6": 1.41, "C6–H7": 1.36, "H7–O10": 1.23}, "bader_charge_e": -0.83, "bader_charges_e": {"C1": -0.17, "C4": -0.01, "C6": -0.15, "O10": -1.03}, "work_function_eV": {"clean": 5.02, "with_it": 4.52}, "d_band_centre_of_the_bonded_atoms_when_clean_eV": -2.44, "largest_move_of_a_slab_atom_Å": 0.24, "wavenumbers_cm-1": "1200i 51 78 87 199 287 303 333 352 423 585 628 696 866 893 953 960 1000 1196 1208 1242 1263 1372 1438 1521 2986 2997 3010 3065 3087", "structure_Å": "C1 0.00 0.00 2.33; H2 -1.09 -0.09 2.29; H3 0.52 -0.94 2.55; C4 0.52 1.18 2.89; H5 -0.14 2.06 2.86; C6 1.81 1.36 3.42; H7 2.51 1.71 2.30; H8 2.36 0.45 3.70; H9 1.97 2.22 4.07; O10 3.00 1.89 1.20; Cu(s) 0.39 0.39 0.23; Cu(s) 3.00 0.34 0.04; Cu(s) 1.66 2.70 0.02; Cu(s) 4.36 2.70 0.06"}}, "notes_on_the_results": {"doubts": ["The minimum just before the top, with the reactants side by side, lies 0.11 eV below them apart, so the barrier from there is that much higher."]}, "run_times": ["a search for a fragment's poses with the learned potential PET-MAD (73 atoms): 384 s on 16 vCPUs (AMD EPYC).", "a search for a step's saddles with the learned potential PET-MAD (74 atoms): 1,287 s on 16 vCPUs (AMD EPYC).", "rev-vdW-DF2 search for a saddle and its ends in our DFT code, with the learned potential PET-MAD choosing the steps, 2 runs (74 atoms): 779 to 1,482 s each on 16 vCPUs (AMD EPYC, Intel Xeon).", "rev-vdW-DF2 relaxation of a slab in our DFT code (64 atoms): 33 s on 16 vCPUs (AMD EPYC).", "rev-vdW-DF2 single point on a slab in our DFT code, with a search for lower electronic states, 3 runs (64 to 74 atoms): 61 to 485 s each on 16 vCPUs (AMD EPYC, Intel Xeon).", "r²SCAN+rVV10 single point on a slab in our DFT code, with a search for lower electronic states, 2 runs (64 to 74 atoms): 156 to 272 s each on 16 vCPUs (AMD EPYC).", "optB88-vdW single point on a slab in our DFT code, with a search for lower electronic states, 2 runs (64 to 74 atoms): 51 to 70 s each on 16 vCPUs (AMD EPYC).", "RPBE single point on a slab in our DFT code, with a search for lower electronic states, 2 runs (64 to 74 atoms): 42 to 68 s each on 16 vCPUs (AMD EPYC).", "searches for saddles and their ends with a learned potential, and not DFT (74 atoms): 17 s on one shared H100.", "rev-vdW-DF2 force constants of an adsorbate by finite differences in our DFT code, 2 runs (74 atoms): 350 to 812 s each on 16 vCPUs (AMD EPYC, Intel Xeon)."]}